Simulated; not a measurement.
{"formula": "Zn3GaAlSe6", "space_group": "R3", "property": "doping limits", "method": {"name": "r²SCAN supercells of the charged native defects, at one k-point, corrected for their size, and set against HSE06's band edges", "program": "VASP 6.6.1, with our DFT code for the band edges and the permittivity, and pydefect 0.10.1 for the correction", "known_error": "Where two crystals' limits differed by 0.75 eV or more, the one with the lower value had reached the higher measured carrier density in 26 of 26 p-type pairs, mostly against three oxides, and 36 of 47 n-type ones, and in wide gaps the limits can be too hopeful by 0.7 eV or more."}, "notes": ["The limits are from vacancies of Zn, Ga, Al and Se; interstitial Zn, Ga, Al and Se; the antisites Se on Zn, Se on Ga, Se on Al, Zn on Se, Ga on Se, Ga on Zn, Al on Se, Al on Zn, Zn on Ga, Zn on Al and Ga on Al. Of the sites of Se, only three were calculated. Net charges are in brackets, with any spin. With its electrons paired, each is taken at its usual charges, or, if it has none, at growing charges of both signs, up to one that is too great for it, and beyond 4 only as far as its ions' full charges lead. Unpaired electrons are tried where one of those states has a level for them. A listed state needn't be the defect's stable one anywhere in the gap, and at a high charge may include carriers that the host traps beside it. The supercell has 55 atoms, and its images lie 10.2 Å apart. There, at one mean-value k-point, away from Γ, VASP relaxed 144 defect structures with PBEsol, and then, with r²SCAN, each defect's best at each charge that it held. A relaxation stops, often at its first step in the second functional, once it is predicted to gain under 4 meV more in the first or 8 meV in the second, and that gain is counted. One that runs out of steps may have up to 50 meV left. The size correction (after Kumagai and Oba) uses a static permittivity of 9.0 to 9.7 by axis.", "A limit is the Fermi level at which the first of these native defects costs nothing, and says nothing of whether a dopant dissolves or is shallow.", "The remaining notes are on the crystal's structure and ground state.", "The gap in r²SCAN is typically 20 to 30% too narrow, by our tests."], "values": {"host_band_gap_eV": 2.58, "p_type_limit_above_valence_band_eV": 0.69, "n_type_limit_below_conduction_band_eV": 0.88, "growth_for_these_limits": "the best for each doping"}, "structure": {"cell": {"a": 6.867, "c": 19.354}, "sites": [["Zn", "9b", 0.0057, 0.3154, 0], ["Ga", "3a", 0, 0, 0.1647], ["Al", "3a", 0, 0, 0.5006], ["Se", "3a", 0, 0, 0.2907], ["Se", "3a", 0, 0, 0.6261], ["Se", "3a", 0, 0, 0.9478], ["Se", "9b", 0.0005, 0.3363, 0.127]], "relaxed_in": "r²SCAN", "starting_structure": "a calculated one, made by putting other elements into a structure from the Materials Project or the Crystallography Open Database and relaxing it with the learned potential PET-OMat"}, "ground_state": {"method": "r²SCAN", "program": "our DFT code", "energy_above_hull_meV_per_atom": 22, "magnetic_order": "none"}, "notes_on_the_results": {"notes": ["Aligned by the mean electrostatic potential, HSE06's valence-band top lies 0.32 eV below r²SCAN's, and its conduction-band bottom 0.18 eV above r²SCAN's, whose gap is 2.09 eV with the supercell's settings. The chemical potentials are bounded by the crystal's competing phases, calculated in our DFT code with r²SCAN at 0 K. Any lower form of its own formula is ignored. These energies put the crystal 22 meV per atom above its competing phases of other formulas, which is within the functional's error, so it is taken as level with them, which narrows the chemical potentials' range or fixes them.", "p-type limit: 0.69 eV, counted from the valence-band top into the gap. With the Fermi level there, Ga on Zn (+) and Al on Zn (+) cost nothing. This is with chemical potentials, counted from the elements at 0 K, of −1.70 eV for Zn, −1.85 eV for Ga, −2.62 eV for Al and 0.00 eV for Se, in equilibrium with elemental Se, solid ZnSe from the Materials Project, solid ZnAl₂Se₄ from the Materials Project and solid ZnGa₂Se₄ from the Materials Project.", "In that growth, with the Fermi level at the valence-band top, the formation energies, in the order in which the donors would pin it, are −0.69 eV for Ga on Zn (+), −0.69 eV for Al on Zn (+), −0.77 eV for interstitial Zn (2+), −0.14 eV for interstitial Ga (3+), −0.12 eV for interstitial Al (3+), 1.80 eV for Ga on Se (5+), 1.83 eV for Al on Se (5+), 0.77 eV for Se on Zn (2+), 1.81 eV for Zn on Se (4+), 0.92 eV for the Se vacancy (2+), 0.97 eV for interstitial Ga (2+, spin 1/2), 2.76 eV for Ga on Se (4+, spin 1/2), 3.02 eV for Al on Se (4+, spin 1/2), 1.72 eV for interstitial Al (2+, spin 1/2), 0.95 eV for Se on Zn (+, spin 1/2), 2.97 eV for Ga on Se (3+), 3.09 eV for Zn on Se (3+, spin 1/2), 1.08 eV for Se on Al (+), 1.11 eV for Se on Ga (+), 3.76 eV for Al on Se (3+), 2.75 eV for Zn on Se (2+), 3.53 eV for Ga on Se (2+, spin 1/2), 4.36 eV for Al on Se (2+, spin 1/2), 2.25 eV for interstitial Ga (+), 3.15 eV for the Se vacancy (+, spin 1/2), 3.82 eV for Ga on Se (+), 4.16 eV for Zn on Se (+, spin 1/2) and 4.82 eV for Al on Se (+). Where a defect costs more at a greater charge, by these energies it never takes that charge with the Fermi level in the gap. Ga on Zn (+) has 4 Se at 2.35 to 2.47 Å, where Zn had 4 Se at 2.37 to 2.52 Å.", "n-type limit: 0.88 eV, counted from the conduction-band bottom into the gap. With the Fermi level there, Zn on Al (−) costs nothing. This is with chemical potentials, counted from the elements at 0 K, of −0.77 eV for Zn, −0.45 eV for Ga, −1.22 eV for Al and −0.93 eV for Se, in equilibrium with solid ZnSe from the Materials Project, solid ZnAl₂Se₄ from the Materials Project, solid ZnGa₂Se₄ from the Materials Project and solid GaSe from the Materials Project.", "In that growth, with the Fermi level at the conduction-band bottom, the formation energies, in the order in which the acceptors would pin it, are −0.88 eV for Zn on Al (−), −0.86 eV for Zn on Ga (−), −0.66 eV for the Zn vacancy (2−), −0.48 eV for the Al vacancy (3−), −0.34 eV for the Ga vacancy (3−), 0.54 eV for the Al vacancy (2−, spin 1/2), 0.69 eV for the Ga vacancy (2−, spin 1/2), 0.76 eV for Ga on Al (2−), 0.39 eV for Ga on Al (−, spin 1/2), 0.45 eV for the Zn vacancy (−, spin 1/2), 1.06 eV for the Se vacancy (2−), 1.64 eV for Ga on Se (3−), 3.06 eV for Zn on Se (4−), 2.55 eV for Zn on Se (3−, spin 1/2), 2.72 eV for Al on Se (3−), 1.87 eV for Ga on Se (2−, spin 1/2), 2.32 eV for interstitial Se (2−), 2.46 eV for Zn on Se (2−), 1.36 eV for Ga on Zn (−), 3.14 eV for Al on Se (2−, spin 1/2), 1.60 eV for Ga on Se (−), 1.67 eV for the Se vacancy (−, spin 1/2), 2.54 eV for Zn on Se (−, spin 1/2), 2.71 eV for interstitial Se (−, spin 1/2) and 2.92 eV for Al on Se (−). Where a defect costs more at a greater charge, by these energies it never takes that charge with the Fermi level in the gap. Zn on Al (−) has 4 Se at 2.44 to 2.47 Å, where Al had 4 Se at 2.41 Å.", "HSE06 often falls short in a gap this wide. DD-RSH-CAM, a hybrid whose exact exchange follows the crystal's screening in r²SCAN, puts the band edges 3.1 eV apart, by our DFT code and without spin–orbit coupling. With its edges in place of HSE06's, the same defects would give a p-type limit of 0.92 eV and an n-type limit of 1.20 eV. In our tests on four oxides and nitrides, published n-type limits lay within about 0.2 eV of DD-RSH-CAM's, and three p-type ones between the two hybrids'.", "Se on Zn (4+), Se on Zn (3+), Se on Ga (3+), Se on Ga (2+), Se on Al (3+) and Se on Al (2+) are left out, since each doesn't hold that charge here, and takes electrons from the valence band or from distant atoms. Whether a defect holds a charge was tested only in PBEsol or r²SCAN, so a state that is left out might be held with the Fermi level between r²SCAN's band edge and HSE06's."]}, "run_times": {"this_property": ["Our DFT code, r²SCAN single point (11 atoms, 50 k-points): 6 s on 4 vCPUs (AMD EPYC).", "Our DFT code, HSE06 single point with band energies (11 atoms, 50 k-points, bands at 2 k-points): 2.1 min on 16 vCPUs (Intel Xeon).", "Our DFT code, r²SCAN single point with band energies (11 atoms, 81 k-points, bands at 4 k-points): 8 s on 4 vCPUs (AMD EPYC).", "Our DFT code, r²SCAN DFPT Γ-point phonons, permittivity and Born charges with their ground state (11 atoms, 4×4×4 k-mesh, further k-points of its own for the field's response): 84 s on 16 vCPUs (AMD EPYC).", "pydefect, finite-size charge corrections, 197 runs: 2 to 4 s each on 4 vCPUs, summing to 6.9 min.", "Our DFT code, r²SCAN DFPT permittivity and Born charges with their ground state (11 atoms, 4×4×4 k-mesh, further k-points of its own for the field's response): 50 s on 16 vCPUs (AMD EPYC).", "Our DFT code, RPA@r²SCAN dielectric matrix at one q-point with its ground state (11 atoms, 4 k-points, 1,099 empty bands, 150 eV screening cutoff): 46 s on 16 vCPUs (Intel Xeon).", "Our DFT code, DD-RSH-CAM single point (11 atoms, 50 k-points): 63 s on 16 vCPUs (AMD EPYC).", "Our DFT code, DD-RSH-CAM's screened stand-in single point with band energies (11 atoms, 50 k-points, bands at 2 k-points): 2.1 min on 16 vCPUs (AMD EPYC).", "Its runs, timed or not, include those on the perfect crystal, and any on an element, but not those behind its hull of competing phases."]}}